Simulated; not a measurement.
{"formula": "LaOBr", "space_group": "P4/nmm", "property": "band gap under pressure", "method": {"name": "r²SCAN, from cells of slightly less and more volume with the shape and atoms relaxed, at 0 K", "program": "dft", "known_error": "In our tests of r²SCAN on nine mostly stiff crystals without moments, the gap's dE/d ln V was on average 1.0 eV from the measured one and its dE/dP 7 meV per GPa, though a soft crystal's error per GPa can be many times that."}, "notes": ["The remaining notes are on the crystal's structure and ground state.", "The gap in r²SCAN is typically 20 to 30% too narrow, by our tests."], "values": {"gap_slope_with_pressure_meV_per_GPa": -95.7, "gap_slope_with_log_volume_eV": 2.62, "least_direct_gap_slope_with_log_volume_eV": 2.62, "hydrostatic_bulk_modulus_GPa": 27.4}, "structure": {"origin_choice": 2, "cell": {"a": 4.142, "c": 7.647}, "sites": [["La", "2c", 0.25, 0.25, 0.1572], ["O", "2a", 0.75, 0.25, 0], ["Br", "2c", 0.25, 0.25, 0.6427]], "relaxed_in": "r²SCAN", "starting_structure": "a measured one from the Crystallography Open Database"}, "ground_state": {"method": "r²SCAN", "program": "dft", "energy_above_hull_meV_per_atom": 0, "band_gap_eV": 4.29, "magnetic_order": "none"}, "notes_on_the_results": {"notes": ["With 2% less and more volume (steps of 0.02 in ln V), and the shape and atoms relaxed, the pressure changes by +0.71 and −0.39 GPa, which is a bulk modulus of 27.4 GPa. Each 1% of volume changes a by −0.07% and c by 1.14%.", "The r²SCAN gap changes by −52 meV when squeezed and by +53 meV when stretched, so dE/d ln V is 2.62 eV and dE/dP is −95.7 meV per GPa.", "The gap stays direct, so the least direct gap has nearly the same slope."]}, "run_times": {"this_property": ["r²SCAN relaxation in a fixed cell, 7 runs (6 atoms, 294 k-points): from 10 s (1 step) to 16 s (4 steps) on 4 vCPUs (AMD EPYC), summing to 88 s.", "r²SCAN single point with band energies, 3 runs (6 atoms, 64 k-points): from 7 s (bands at 42 k-points) to 7 s (bands at 24 k-points) on 4 vCPUs (AMD EPYC), summing to 21 s.", "Together these used 7.3 vCPU-minutes."]}}